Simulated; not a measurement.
{"formula": "Ba6La2Fe4O15", "space_group": "Cc", "property": "relaxed structure and formation energy", "method": {"name": "r²SCAN+U (U = 2.5 eV on Fe)", "program": "dft", "known_error": "On oxides and halides with a U in our tests, it missed measured formation enthalpies by 0.03 eV per atom and volumes by 1% on average. Its competing phases and elements may have used any of our builds. Put on one zero, their energies agreed within 0.13 meV per atom in nine of ten, but about one magnetic run in fifty ended in another state."}, "notes": ["The hull is built from a list of measured and predicted phases of these elements, in the same method. Most of those were relaxed by a learned potential and then loosely by DFT, which in a few left the potential's cell as it was.", "The energies of the metals with a U, and of O₂, F₂ and Cl₂, each have a shift that is fitted to measured formation enthalpies.", "A label such as Ba1 counts that element's sites, in the structure's order.", "The formation energy is relative to bcc Ba, double hcp La, Fe's fitted energy and O₂'s fitted energy.", "Our list of phases has no other structure of this formula, so none was compared.", "The relaxed crystal is itself among the listed phases, one from the Materials Project.", "In our tests on oxides, the gap in r²SCAN with a U missed measured ones by 0.5 eV on average, and was about as often too wide as too narrow.", "r²SCAN+U can choose the wrong magnetic order, or give one to a crystal that really has none."], "caution": "Some of these results are doubtful; see the notes after them.", "values": {"formation_energy_eV_per_atom": -2.725, "energy_above_hull_meV_per_atom": 0, "band_gap_eV": 2.8, "gap_is_direct": true, "least_direct_gap_eV": 2.8, "density_g_per_cm3": 5.94, "volume_Å3_per_atom": 16.21, "magnetic_order": "ferrimagnetic", "kind_of_order_is_decided_in_this_method": false, "net_moment_μB_per_formula_unit": 10.0, "dimensions_of_bonding": 3, "is_polar": true, "nearest_neighbours_Å": {"Fe–O": 1.85, "La–O": 2.38, "Ba–O": 2.56}, "neighbours": {"Ba1": "6 O at 2.57 to 2.86 Å [BaO₆ octahedron, uneven bonds, angles 74 to 112°]", "Ba2": "12 O at 2.70 to 3.45 Å and 4 Fe at 3.25 to 3.50 Å [BaO₁₂ cuboctahedron]", "Ba3": "10 O at 2.81 to 3.52 Å and 4 Fe at 3.44 to 3.61 Å", "Ba4": "8 O at 2.56 to 2.90 Å", "Ba5": "9 O at 2.75 to 3.30 Å [1 more O at 3.70 Å]", "Ba6": "10 O at 2.74 to 3.38 Å", "La1 and La2": "8 O at 2.38 to 2.73 Å", "Fe1, Fe2 and Fe3": "4 O at 1.85 to 1.93 Å [FeO₄ tetrahedron, angles 95 to 118°]", "Fe4": "6 O at 1.92 to 2.18 Å [FeO₆ octahedron, uneven bonds, angles 86 to 95°]", "O1": "1 Fe at 2.00 Å, 2 La at 2.44 and 2.71 Å and 3 Ba (1 at 2.78, 1 at 2.83 and 1 at 2.86 Å)", "O2": "1 Fe at 1.86 Å and 4 Ba at 2.61 to 3.11 Å", "O3 and O5": "1 Fe at 1.89 to 1.97 Å, 1 La at 2.41 to 2.52 Å and 4 Ba at 2.70 to 3.14 Å", "O4": "2 Fe at 1.93 and 2.18 Å (173° apart), 1 La at 2.49 Å and 3 Ba (1 at 2.68, 1 at 2.78 and 1 at 3.14 Å)", "O6 and O11": "1 Fe at 1.88 to 1.89 Å, 2 La (1 at 2.38 to 2.42 and 1 at 2.72 to 2.73 Å) and 3 Ba at 2.91 to 3.31 Å", "O7 and O10": "1 Fe at 1.85 Å and 5 Ba (3 at 2.57 to 2.97 and 2 at 3.30 to 3.52 Å)", "O8": "1 Fe at 1.86 Å, 4 Ba (1 at 2.56 and 3 at 2.91 to 3.13 Å) and 1 La at 2.58 Å", "O9": "1 Fe at 1.88 Å, 1 La at 2.44 Å and 4 Ba at 2.86 to 3.30 Å", "O12": "1 Fe at 1.85 Å, 4 Ba (2 at 2.60 to 2.75 and 2 at 3.23 to 3.45 Å) and 1 La at 2.71 Å", "O13": "2 Fe at 1.92 and 2.17 Å (173° apart), 2 La at 2.53 and 2.70 Å and 2 Ba at 2.74 and 3.20 Å", "O14": "1 Fe at 1.92 Å, 4 Ba (1 at 2.56, 2 at 2.81 and 1 at 2.89 Å) and 1 La at 2.70 Å", "O15": "2 Fe at 1.93 and 2.17 Å (174° apart), 1 La at 2.52 Å and 3 Ba (1 at 2.72, 1 at 2.82 and 1 at 3.05 Å)"}, "shortest_distances_of_other_pairs_Å": {"La–Fe": 3.25, "Ba–Ba": 3.57, "Ba–La": 3.66, "La–La": 3.67}, "lowest_mixture_of_other_formulas": [{"formula": "Ba2LaFeO5", "space_group": "P2_1/c", "share_of_atoms": 0.444, "formation_energy_eV_per_atom": -2.881, "structure_is_by_analogy": true}, {"formula": "Ba3Fe2O6", "space_group": "I4/mmm", "share_of_atoms": 0.407, "formation_energy_eV_per_atom": -2.464, "structure_is_by_analogy": true}, {"formula": "BaLa2Fe2O7", "space_group": "I4/mmm", "share_of_atoms": 0.148, "formation_energy_eV_per_atom": -2.886, "structure_is_from": "the Materials Project"}], "energy_above_that_mixture_meV_per_atom": -13}, "structure": {"cell": {"a": 11.97, "b": 20.516, "c": 7.13, "beta": 90.36}, "sites": [["Ba", "4a", 0, 0.0022, 0], ["Ba", "4a", 0.0007, 0.3329, 0.0242], ["Ba", "4a", 0.0103, 0.1741, 0.3402], ["Ba", "4a", 0.2213, 0.2652, 0.6716], ["Ba", "4a", 0.2349, 0.4154, 0.3361], ["Ba", "4a", 0.2597, 0.0901, 0.8287], ["La", "4a", 0.2852, 0.2423, 0.1693], ["La", "4a", 0.4956, 0.0211, 0.1662], ["Fe", "4a", 0.0078, 0.1775, 0.8342], ["Fe", "4a", 0.23, 0.4145, 0.8419], ["Fe", "4a", 0.267, 0.0891, 0.329], ["Fe", "4a", 0.5012, 0.1656, 0.9793], ["O", "4a", -0.0014, 0.4169, 0.3308], ["O", "4a", 0.0344, 0.0984, 0.7158], ["O", "4a", 0.1209, 0.295, 0.3275], ["O", "4a", 0.122, 0.3823, 0.6625], ["O", "4a", 0.1281, 0.1997, 0.9951], ["O", "4a", 0.1281, 0.4665, 0.9752], ["O", "4a", 0.1353, 0.0545, 0.2371], ["O", "4a", 0.2444, 0.1678, 0.4518], ["O", "4a", 0.2754, 0.3436, 0.991], ["O", "4a", 0.3446, 0.4631, 0.739], ["O", "4a", 0.3571, 0.0307, 0.4676], ["O", "4a", 0.3709, 0.3151, 0.4523], ["O", "4a", 0.3731, 0.1213, 0.1512], ["O", "4a", 0.3815, 0.2069, 0.8426], ["O", "4a", 0.4953, 0.2487, 0.1669]], "relaxed_in": "r²SCAN+U (U = 2.5 eV on Fe)", "before_relaxation": {"source": "a calculated one from the Materials Project", "space_group": "Cc", "cell": {"a": 12, "b": 20.518, "c": 7.156, "beta": 90.4}, "sites": [["Ba", "4a", 0, 0.0034, 0], ["Ba", "4a", 0.0002, 0.334, 0.016], ["Ba", "4a", 0.0026, 0.1732, 0.3399], ["Ba", "4a", 0.216, 0.2633, 0.6705], ["Ba", "4a", 0.2378, 0.4139, 0.3379], ["Ba", "4a", 0.2577, 0.0863, 0.8266], ["La", "4a", 0.2826, 0.2391, 0.1684], ["La", "4a", 0.4998, 0.0218, 0.1656], ["Fe", "4a", 0.0033, 0.1785, 0.8337], ["Fe", "4a", 0.2318, 0.4125, 0.8458], ["Fe", "4a", 0.2699, 0.0872, 0.3286], ["Fe", "4a", 0.4999, 0.1655, 0.968], ["O", "4a", 0.0011, 0.4178, 0.3332], ["O", "4a", 0.0205, 0.0989, 0.7155], ["O", "4a", 0.1191, 0.2948, 0.326], ["O", "4a", 0.1236, 0.3829, 0.6661], ["O", "4a", 0.1263, 0.1956, 0.9929], ["O", "4a", 0.137, 0.468, 0.9803], ["O", "4a", 0.1486, 0.042, 0.2387], ["O", "4a", 0.235, 0.165, 0.4455], ["O", "4a", 0.2697, 0.34, 0.9931], ["O", "4a", 0.354, 0.4535, 0.7438], ["O", "4a", 0.3676, 0.0346, 0.4711], ["O", "4a", 0.3691, 0.3105, 0.4549], ["O", "4a", 0.3719, 0.1203, 0.1488], ["O", "4a", 0.3804, 0.2056, 0.8379], ["O", "4a", 0.4908, 0.2485, 0.1651]]}}, "notes_on_the_results": {"notes": ["DFT reaches this structure both by itself and after a learned potential has taken the relaxation's first steps. No distortion of lower symmetry was looked for, except any that an order of spins or orbitals brings, so the crystal may be unstable against one.", "Through its 6 to 12 O, each Ba shares faces with 2 to 6 Ba, 0 to 4 La and 0 to 5 Fe, edges with 0 to 5 Ba and 0 to 4 Fe, and corners with 3 to 10 Ba, 0 to 2 La and 0 to 6 Fe. Through its 8 O, La1 shares faces with 8 Ba and 1 Fe, edges with 2 Fe, and corners with 4 Ba, 1 La and 3 Fe. Through its 8 O, La2 shares faces with 6 Ba, 2 La and 1 Fe, edges with 2 Fe, and corners with 4 Ba, 1 La and 3 Fe. Through its 4 to 6 O, each Fe shares faces with 1 to 6 Ba and 0 to 2 La, edges with 0 to 5 Ba and 0 to 2 La, and corners with 1 to 4 Ba, 1 to 2 La and 1 to 3 Fe (Fe–O–Fe 173 to 174°).", "The magnetic order is undecided, since the lowest states are too close to rank with confidence.", "The gap depends on the order: in r²SCAN+U and on the same k-points, another state, with opposed spins and no net moment, has a gap that is 0.09 eV wider.", "Occupations of the d shells' natural orbitals, out of 1 for each spin, with U = 2.5 eV on Fe: Fe1, majority 1.00 × 2, 0.99 × 3 and minority 0.25, 0.23, 0.22, 0.14, 0.13; Fe2, majority 1.00 × 2, 0.99 × 3 and minority 0.24, 0.23 × 2, 0.14, 0.13; Fe3, majority 1.00 × 2, 0.99 × 3 and minority 0.25, 0.23, 0.22, 0.14, 0.13; Fe4, majority 1.00 × 3, 0.99 × 2 and minority 0.28, 0.27, 0.11 × 2, 0.10.", "The band gap is direct, at the zone-boundary point k = (0, 1, 0). Both edges of the gap belong to the minority spin. Here k is in the reciprocal axes of the conventional cell."]}, "run_times": {"relaxation_and_ground_state": ["The learned potential PET-OMat, first guess at the structure, which DFT may not use (54 atoms): 22 s on 4 vCPUs (AMD EPYC).", "r²SCAN+U single point, 3 runs (54 atoms, 12 k-points, spin-polarised): 66 s to 2.6 min each on 4 vCPUs, summing to 5.4 min.", "r²SCAN+U single point, 71 runs: from 14 s (54 atoms, 12 k-points, spin-polarised, light settings) to 1.8 min (108 atoms, 24 k-points, spin-polarised) on 16 vCPUs, summing to 39 min.", "r²SCAN+U single point, 2 runs (spin-polarised): 5 s (108 atoms, 6 k-points, light settings) and 7 s (54 atoms, 48 k-points) on one H100 GPU.", "r²SCAN+U relaxation, 2 runs (54 atoms, spin-polarised): 2.7 min (12 k-points, 5 steps) and 4.5 min (9 k-points, 7 steps) on 4 vCPUs (Intel Xeon).", "r²SCAN+U relaxation, 2 runs (spin-polarised, 5 steps): 45 s (54 atoms, 12 k-points) and 78 s (108 atoms, 6 k-points) on 16 vCPUs (AMD EPYC).", "r²SCAN+U single point with band energies, 2 runs (54 atoms, 48 k-points, spin-polarised): 90 s (bands at 11 k-points) and 3.5 min (bands at 42 k-points) on 16 vCPUs.", "Together these used 13 vCPU-hours and 12 s of an H100."]}}